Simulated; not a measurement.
{"formula": "YSc4Se6", "space_group": "Cmcm", "property": "electric field gradients and quadrupole couplings", "method": {"name": "r²SCAN", "program": "dft", "known_error": "In our tests on 74 crystals, 83 quadrupole couplings of various elements lay typically 10% from the measured ones, and within 25% four times in five, though small ones can be far off."}, "notes": ["The gradients are for atoms at rest. Vzz is the tensor's principal value of largest size. A coupling is the size of eQVzz/h, for the isotope's tabulated quadrupole moment Q (Stone, IAEA, INDC(NDS)-0833, 2021). A site's number counts its element's sites in the structure's order."], "caution": "Some of these results are doubtful; see the notes after them.", "structure": {"cell": {"a": 3.844, "b": 12.702, "c": 19.878}, "sites": [["Y", "4c", 0, 0.1519, 0.25], ["Sc", "8f", 0, 0.0929, 0.6244], ["Sc", "8f", 0, 0.3579, 0.5381], ["Se", "4a", 0, 0, 0], ["Se", "4c", 0, 0.8169, 0.25], ["Se", "8f", 0, 0.269, 0.0878], ["Se", "8f", 0, 0.4524, 0.6619]], "relaxed_in": "r²SCAN", "starting_structure": "a calculated one from the Alexandria database"}, "values": {"sites": {"Y": {"Vzz_1e21_V_per_m2": 8.82, "asymmetry": 0.69}, "Sc1": {"Vzz_1e21_V_per_m2": 0.58, "asymmetry": 0.6, "Vzz_axis": "towards a neighbouring Se", "isotope": "45Sc", "quadrupole_coupling_size_MHz": 3.08, "highest_NQR_line_MHz": 0.635}, "Sc2": {"Vzz_1e21_V_per_m2": -1.29, "asymmetry": 0.1, "Vzz_axis": "towards a neighbouring Se", "isotope": "45Sc", "quadrupole_coupling_size_MHz": 6.84, "highest_NQR_line_MHz": 1.46}, "Se1": {"Vzz_1e21_V_per_m2": -1.21, "asymmetry": 0.75}, "Se2": {"Vzz_1e21_V_per_m2": -4.64, "asymmetry": 0.14}, "Se3": {"Vzz_1e21_V_per_m2": 0.78, "asymmetry": 0.46}, "Se4": {"Vzz_1e21_V_per_m2": -4.73, "asymmetry": 0.15}}}, "ground_state": {"method": "r²SCAN", "program": "dft", "energy_above_hull_meV_per_atom": 31, "magnetic_order": "none"}, "notes_on_the_results": {"notes": ["At Sc1, a coarser mesh of k-points changes the gradient by 10%.", "At Y, Se1, Se2, Se3 and Se4, a coarser mesh of k-points may change the gradient by up to a quarter, or by 0.04 × 10²¹ V/m² where it is small."]}, "run_times": {"this_property": ["r²SCAN single point with electric field gradients, 2 runs (22 atoms): 22 s (216 k-points) and 88 s (480 k-points) on 16 vCPUs."]}}